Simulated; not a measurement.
{"formula": "La5Ta2O12", "space_group": "C2/m", "property": "a calculation that gave no result", "of": {"calculation": "the phonons' Boltzmann equation", "settings": {"functional": "r2SCAN", "temperature": 300, "grain": 100}}, "method": {"name": "the phonons' Boltzmann equation, for the crystal as relaxed in r²SCAN", "program": "dft"}, "notes": ["The remaining notes are on the crystal's structure and ground state.", "r²SCAN can choose the wrong magnetic order, or give one to a crystal that really has none."], "caution": "The crystal's structure or ground state is in some doubt; see the notes after the results.", "structure": {"cell": {"a": 12.987, "b": 6.112, "c": 7.847, "beta": 107.43}, "sites": [["La", "2a", 0, 0, 0], ["La", "4i", 0.3073, 0, 0.1406], ["La", "4i", 0.3076, 0, 0.6685], ["Ta", "4h", 0, 0.2348, 0.5], ["O", "4i", 0.0014, 0, 0.6844], ["O", "4i", 0.4989, 0, 0.6717], ["O", "8j", 0.156, 0.2494, 0.0788], ["O", "8j", 0.1577, 0.2606, 0.5777]], "relaxed_in": "r²SCAN", "starting_structure": "a calculated one from the Alexandria database"}, "ground_state": {"method": "r²SCAN", "program": "dft", "energy_above_hull_meV_per_atom": 38, "magnetic_order": "antiferromagnetic"}, "notes_on_the_results": {"notes": ["The conductivity isn't settled, since in 4 of the 19 pairs of displaced supercells the electrons settled with other magnetic moments than the crystal's at rest.", "The remaining notes are on the crystal's structure and ground state.", "Where a spin is spread over several atoms, as here, the gap in r²SCAN was typically about half of HSE06's in our tests."]}, "run_times": {"this_calculation": ["Drawing of randomly displaced supercells: 2 s on 4 vCPUs (AMD EPYC).", "r²SCAN single point, 42 runs (spin-polarised): from 54 s (114 atoms, 4 k-points) to 5.9 min (190 atoms, 2×2×2 k-mesh) on 16 vCPUs (AMD EPYC), summing to 89 min.", "Together these used 24 vCPU-hours."]}}